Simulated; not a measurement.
{"formula": "MnPd9Ga2", "space_group": "P4/mmm", "property": "magnetic moments under pressure", "method": {"name": "r²SCAN, from cells of slightly less and more volume with the shape and atoms relaxed, at 0 K", "program": "dft", "known_error": "In our tests of r²SCAN on three strongly magnetic metals, the net moment's fall with pressure was within 12% of the measured one in two of them, but three times too small in YFe₂, and in 29 crystals whose d ln m/d ln V was 1 or more, another meta-GGA found no magnetic order in half, and typically differed by a factor of two in the rest."}, "notes": ["The remaining notes are on the crystal's structure and ground state.", "r²SCAN can give a metal moments that are too large, or that the real one lacks, and can choose the wrong order."], "caution": "The crystal's structure or ground state is in some doubt; see the notes after the results.", "structure": {"cell": {"a": 3.924, "c": 11.457}, "sites": [["Mn", "1a", 0, 0, 0], ["Pd", "1c", 0.5, 0.5, 0], ["Pd", "2e", 0, 0.5, 0.5], ["Pd", "2h", 0.5, 0.5, 0.3335], ["Pd", "4i", 0, 0.5, 0.1686], ["Ga", "2g", 0, 0, 0.3354]], "relaxed_in": "r²SCAN", "starting_structure": "a calculated one from the Alexandria database"}, "values": {"log_moment_slope_with_log_volume": 0.36, "hydrostatic_bulk_modulus_GPa": 171}, "ground_state": {"method": "r²SCAN", "program": "dft", "energy_above_hull_meV_per_atom": 40, "magnetic_order": "antiferromagnetic", "kind_of_order_is_decided_in_this_method": false}, "notes_on_the_results": {"notes": ["With 2% less and more volume (steps of 0.02 in ln V), and the shape and atoms relaxed, in the same magnetic order, the pressure changes by +3.60 and −3.24 GPa, which is a bulk modulus of 171 GPa. Each 1% of volume changes a by 0.36% and c by 0.28%.", "The integral of the spin density's size, which is 0.43 μB per atom, changes by −0.72% when squeezed and by +0.71% when stretched, so d ln m/d ln V is 0.36.", "The remaining notes are on the crystal's structure and ground state.", "The magnetic order is undecided, since the lowest states are too close to rank with confidence."]}, "run_times": {"this_property": ["r²SCAN relaxation in a fixed cell, 5 runs (24 atoms, 324 k-points, spin-polarised): from 75 s (3 steps) to 2.4 min (1 step) on 16 vCPUs, summing to 8.9 min."]}}